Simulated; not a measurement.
{"formula": "Na2Si2S5", "space_group": "Cmcm", "property": "lattice thermal conductivity", "of": {"temperature_K": 300}, "method": {"name": "the phonons' Boltzmann equation with three-phonon, four-phonon and isotope scattering, and wave-like tunnelling between branches, on forces from r²SCAN", "program": "The DFT code, phono3py 4.13 and FourPhonon 1.3, with our own scripts for the force constants", "known_error": "In our test of r²SCAN near 300 K on 7 crystals with such strongly damped phonons, it was typically a factor of 1.4 from the measured value, and mostly too low."}, "notes": ["The conductivity is a mean over directions, for the perfect lattice as it is at 0 K, whether or not that survives to this temperature.", "The force constants were fitted to the forces in 40 randomly displaced supercells, with Born charges found by perturbation theory with r²SCAN.", "The strongest bonds set the cubic forces' share, which says little of a loosely held atom.", "The carriers' medians are weighted by the heat that each mode carries, and that of the free path needn't be the product of the other two. These medians follow whichever modes still carry the heat, so more scattering can raise them.", "Branches are counted from the lowest at each wavevector.", "The phonons' mesh has 90 wavevectors, and a listed mode's share of the heat is that of all its equivalent wavevectors together. The modes nearest Γ also stand for the longer waves that the mesh misses, so their shares, and those of the lowest frequencies, depend on the mesh. The four-phonon rates are sampled at random, so the lifetime and share of a mode that is scattered mostly that way can be far off.", "Tunnelling between branches is in the conductivity, and is left out of the shares of the heat and of the medians.", "An element's sites are numbered in the order in which the structure lists them.", "Wavevectors q are in the reciprocal axes of the conventional cell.", "The remaining notes are on the crystal's structure and ground state.", "The gap in r²SCAN is typically 20 to 30% too narrow, by our tests."], "caution": "Some of these results are doubtful; see the notes after them.", "structure": {"cell": {"a": 12.756, "b": 12.696, "c": 10.43}, "sites": [["Na", "8e", 0.1515, 0, 0], ["Na", "8g", 0.1616, 0.2554, 0.25], ["Si", "8f", 0, 0.2534, 0.5842], ["Si", "8g", 0.1352, 0.5519, 0.25], ["S", "4c", 0, 0.4526, 0.25], ["S", "4c", 0, 0.8453, 0.25], ["S", "8f", 0, 0.1593, 0.0768], ["S", "8g", 0.2331, 0.9599, 0.25], ["S", "16h", 0.1396, 0.3494, 0.5819]], "relaxed_in": "r²SCAN", "starting_structure": "a measured one from the Crystallography Open Database"}, "values": {"conductivity_W_per_m_K": 0.59, "conductivity_by_axis_W_per_m_K": {"a": 0.44, "b": 0.53, "c": 0.79}, "isotopically_pure_conductivity_W_per_m_K": 0.59, "conductivity_in_100_nm_grains_W_per_m_K": 0.53, "conductivity_by_axis_within_one_100_nm_grain_W_per_m_K": {"a": 0.42, "b": 0.5, "c": 0.68}, "frequency_below_which_heat_is_carried_in_100_nm_grains_cm-1": {"50%": 31, "90%": 150}, "percent_of_heat_by_the_lowest_three_branches_in_100_nm_grains": 63, "lattice_thermal_diffusivity_mm2_per_s": 0.39, "isochoric_heat_capacity_MJ_per_m3_K": 1.52, "heat_carriers": {"median_free_path_nm": 9.5, "median_speed_km_per_s": 1.9, "median_lifetime_ps": 5.0, "percent_of_heat_capacity_that_carries_half_the_heat": 0.53}, "frequency_below_which_heat_is_carried_cm-1": {"50%": 29, "90%": 131}, "percent_of_heat_by_frequency_cm-1": {"0 to 50": 79, "50 to 100": 8, "100 to 150": 4, "150 to 200": 2, "200 to 250": 1, "250 to 300": 1, "over 300": 4}, "percent_of_heat_by_branch": {"1": 19, "2": 37, "3": 11, "4": 6, "5": 3, "6": 1, "7 to 108": 22}, "modes_that_carry_the_most_heat": [{"branch": 2, "at": "q = (0, 0, 1/5)", "equivalent_wavevectors": 2, "frequency_cm-1": 12, "speed_km_per_s": 1.9, "lifetime_ps": 64, "percent_of_heat": 10.0}, {"branch": 2, "at": "q = (1/3, 1/3, 1/5)", "equivalent_wavevectors": 8, "frequency_cm-1": 29, "speed_km_per_s": 2.3, "lifetime_ps": 5.0, "percent_of_heat": 5.1}, {"branch": 3, "at": "q = (0, 0, 1/5)", "equivalent_wavevectors": 2, "frequency_cm-1": 28, "speed_km_per_s": 3.9, "lifetime_ps": 7.7, "percent_of_heat": 5.0}, {"branch": 2, "at": "q = (0, 1/3, 1/5)", "equivalent_wavevectors": 4, "frequency_cm-1": 25, "speed_km_per_s": 2.1, "lifetime_ps": 10, "percent_of_heat": 4.6}, {"branch": 2, "at": "q = (1/3, 0, 0)", "equivalent_wavevectors": 2, "frequency_cm-1": 20, "speed_km_per_s": 2.5, "lifetime_ps": 10, "percent_of_heat": 4.2}, {"branch": 2, "at": "q = (0, 1/3, 0)", "equivalent_wavevectors": 2, "frequency_cm-1": 20, "speed_km_per_s": 2.5, "lifetime_ps": 9.1, "percent_of_heat": 3.8}, {"branch": 1, "at": "q = (1/3, 0, 1/5)", "equivalent_wavevectors": 4, "frequency_cm-1": 22, "speed_km_per_s": 2.1, "lifetime_ps": 7.7, "percent_of_heat": 3.7}, {"branch": 4, "at": "q = (0, 1/3, 0)", "equivalent_wavevectors": 2, "frequency_cm-1": 32, "speed_km_per_s": 3.1, "lifetime_ps": 5.6, "percent_of_heat": 3.7}], "heat_capacity_weighted_anharmonic_linewidth_percent_of_frequency": 7.7, "that_linewidth_without_four_phonon_scattering_percent": 5.0, "cubic_forces_at_classical_thermal_displacements_percent_of_harmonic": 18, "four_phonon_percent_of_heat_carrying_phonons_scattering": 22, "tunnelling_percent_of_conductivity": 42}, "ground_state": {"method": "r²SCAN", "program": "dft", "energy_above_hull_meV_per_atom": 0, "magnetic_order": "none"}, "notes_on_the_results": {"notes": ["The conductivity would be 20% higher without four-phonon scattering, and unchanged in the relaxation-time approximation.", "Our own correction for the longest sound waves, which phono3py's mesh samples poorly, gives 11% of the conductivity.", "The grains' walls are taken to scatter every phonon. The conductivity in grains includes 0.25 W/(m K) of tunnelling, which was calculated again with the walls' scattering added to the modes' widths. The values by axis within one grain include tunnelling.", "Tunnelling isn't calculated again for the mean values without four-phonon scattering and with one isotope of each element, but is held at 0.24 W/(m K).", "By the fitted force constants, the lowest optical mode at Γ is 27 cm⁻¹, with 62% of its kinetic energy on S (23% on S4 and 17% on S3), 24% on Na (17% on Na2) and 14% on Si; and the lowest mode of the waves that double the cell, at the zone-boundary point q = (1, 0, 0), is 17 cm⁻¹, moving the atoms mostly along c, with 55% of its kinetic energy on S (21% on S5 and 19% on S3), 26% on Na (17% on Na2) and 19% on Si (15% on Si1). Under 40 cm⁻¹ the fit can be off by tens of cm⁻¹, and can hide a weak instability. A mode can be low because its atoms are heavy, so these shares needn't show which atom is held most loosely.", "At 300 K its phonons are strongly damped. Heat then also shifts their frequencies, which is left out, and can change the value by a third or more.", "In its harmonic spectrum, by frozen waves, a mode at Γ or on the zone's boundary is too soft, beside the calculation's noise, to be sure of its frequency or that it's real."]}, "run_times": {"this_property": ["Drawing of randomly displaced supercells: 2 s on 4 vCPUs (AMD EPYC).", "r²SCAN single point, 44 runs: from 13 s (108 atoms, 4 k-points) to 84 s (180 atoms, 2×2×2 k-mesh) on 16 vCPUs (AMD EPYC), summing to 20 min.", "r²SCAN DFPT permittivity and Born charges with their ground state (36 atoms, 16 k-points, further k-points of its own for the field's response): 59 s on 16 vCPUs (AMD EPYC).", "phono3py and FourPhonon, phonon Boltzmann transport with three-phonon scattering and randomly sampled four-phonon processes, after a fit of force constants to given forces (36 atoms, 90 three-phonon q-points): 4.4 min on 16 vCPUs (AMD EPYC).", "Together these used 6.7 vCPU-hours."]}}